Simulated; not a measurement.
{"material": "amorphous Nb₅₄Hf₄₆ oxide", "nominal_atomic_percent": {"Hf": 14.07, "Nb": 16.51, "O": 69.42}, "how_its_cells_were_made": "The learned potential PET-MAD-S 1.6 cooled 6 melts of about 99 atoms (starting temperature 3900 to 4400 K) at 85 to 97 K/ps, with its pressure corrected to DFT's, to 45% of their starting temperature, and then to 300 K in a few ps. VASP, in r²SCAN+rVV10 without spin, then relaxed each glass's atoms and volume at 0 K. Springs kept the hot anions from pairing. So fast a quench leaves more disorder than a real glass has, and the composition may really crystallise or unmix.", "cell": "Number 5 of 6. One cell's values scatter about the glass's.", "atoms_in_the_cell": {"Hf": 13, "Nb": 18, "O": 71}, "structure": {"method": "A learned potential's quench, last relaxed in r²SCAN+rVV10 by our DFT code.", "cubic_cell_side_angstrom": 11.336, "positions_angstrom": {"Hf": [[7.84, 9.1, 1.03], [7.1, 0.24, 4.06], [7.26, 2.6, 8.5], [10.04, 2.2, 3.8], [6.67, 6.36, 2.16], [10.21, 3.04, 7.87], [8.62, 3.28, 0.17], [10.01, 10.2, 3.15], [5.47, 9.61, 6.6], [3.8, 3.59, 8.74], [11.01, 0.42, 0.38], [5.51, 0.71, 10.85], [0.62, 0.01, 8.43]], "Nb": [[8.91, 0.17, 6.61], [3.77, 9.48, 9.51], [11.16, 6.5, 7.15], [4.07, 1.96, 2.93], [9.36, 6.67, 3.88], [2.13, 2.33, 11.16], [11.07, 4.3, 1.75], [4.35, 8.31, 3.2], [4.49, 4.72, 4.62], [2.78, 6.84, 7.35], [2.96, 5.52, 1.86], [3.09, 1.2, 6.0], [8.45, 11.1, 9.91], [1.83, 10.91, 2.72], [7.81, 3.39, 5.45], [8.01, 8.21, 8.43], [5.42, 6.53, 10.39], [5.42, 3.67, 0.67]], "O": [[6.2, 4.34, 5.28], [3.98, 7.73, 10.3], [2.99, 2.62, 7.23], [4.04, 2.02, 10.17], [1.34, 5.2, 1.04], [9.28, 0.13, 4.6], [6.7, 6.85, 9.08], [10.42, 10.85, 9.86], [1.74, 0.22, 6.69], [0.64, 10.03, 3.79], [9.23, 4.08, 4.52], [2.55, 0.96, 4.08], [5.21, 0.64, 3.54], [6.79, 0.73, 9.26], [0.27, 3.3, 3.31], [8.26, 10.18, 8.09], [1.1, 10.48, 1.1], [3.42, 9.91, 2.75], [4.83, 5.77, 1.02], [2.75, 1.26, 1.67], [2.91, 7.36, 2.28], [10.53, 10.77, 7.02], [9.01, 1.21, 8.32], [3.43, 3.63, 0.95], [6.61, 7.36, 0.22], [3.75, 5.68, 5.96], [7.83, 10.33, 2.75], [10.62, 5.85, 2.78], [2.14, 10.05, 8.94], [7.34, 1.68, 6.44], [9.73, 9.97, 1.12], [8.94, 3.42, 9.51], [9.46, 3.01, 2.0], [0.35, 1.92, 8.34], [0.4, 2.49, 0.64], [5.14, 3.67, 2.77], [9.12, 1.23, 11.17], [9.66, 8.49, 4.07], [5.93, 8.47, 2.28], [10.84, 0.7, 2.5], [9.89, 2.08, 6.02], [2.75, 4.78, 3.48], [8.26, 9.08, 10.25], [8.32, 3.92, 7.2], [7.12, 4.57, 1.13], [4.53, 0.1, 6.33], [9.97, 4.73, 0.28], [11.19, 4.77, 7.68], [5.12, 4.63, 10.27], [6.69, 2.7, 10.76], [9.98, 6.43, 5.67], [4.15, 10.58, 10.96], [1.35, 0.76, 10.41], [5.33, 1.77, 1.25], [7.59, 6.09, 3.91], [7.09, 10.87, 0.1], [8.43, 7.41, 1.97], [5.58, 3.35, 7.98], [4.66, 8.77, 4.96], [3.8, 8.39, 7.47], [7.82, 2.08, 3.88], [9.66, 7.51, 8.09], [4.99, 6.33, 3.53], [2.04, 3.63, 9.92], [1.23, 7.22, 8.38], [6.96, 8.24, 6.93], [1.34, 6.64, 6.0], [5.34, 9.98, 8.62], [3.94, 2.82, 4.76], [3.54, 5.62, 8.52], [7.16, 10.55, 5.77]]}}, "density": {"method": "The volume that VASP's r²SCAN+rVV10 gave after the learned potential's quench.", "known_error": "It was 4% from the measured density (root mean square) in 45 oxide glasses and dense films.", "g_per_cm3": 5.85}, "thermal_conductivity": {"method": "Calculated by the harmonic theory of Allen and Feldman, in r²SCAN+rVV10 without spin, by our plane-wave PAW DFT code. That relaxed the cell's atoms again at its volume, to 0.003 eV/Å, and found its force constants by perturbation theory, at 500 eV and Γ. They were interpolated to 4×4×4 wavevectors, with the long-ranged forces of the Born charges. A mode's diffusivity sums its couplings to the others by the heat flux, and we gave that sum's delta function a Gaussian's standard deviation of 1.1 meV, which is four spacings of the lower half of the modes. The modes have Bose–Einstein statistics, and the structure is frozen at every temperature. Anharmonicity, the long free paths of sound waves, any electrons' heat and a film's interfaces are left out.", "known_error": "It usually reads low, and it failed its check on films. For about 55 bulk oxide glasses at room temperature, it gave a median 0.8 of the measured value, and 0.65 to 1.1 for eight in ten. About a quarter of those were measured as diffusivities, which we multiplied by our own heat capacities. For 19 oxide and nitride films the median was 0.8 too, but that range was 0.5 to 1.6, and it predicted the changes between one laboratory's films no better than assuming none. In–Zn and In–Ga–Zn oxides read 0.45 to 0.75, and no oxide of Hf or Zr could be checked. Other temperatures are nearly unchecked, and the cold values can be much lower still, as Si₃N₄'s was at 100 K.", "at_300_k_w_per_m_k": 0.681, "along_x_y_and_z_at_300_k_w_per_m_k": [0.66, 0.672, 0.713], "by_temperature_w_per_m_k": {"100 K": 0.345, "150 K": 0.47, "200 K": 0.562, "250 K": 0.631, "300 K": 0.681, "400 K": 0.747, "500 K": 0.785, "600 K": 0.809}}, "dielectric_response": {"method": "Perturbation theory in r²SCAN+rVV10 by our DFT code, on a shifted 2×2×2 mesh, with the ions' part from the harmonic modes at Γ. One soft mode can dominate that part in a cell.", "known_error": "These weren't themselves checked against measurements. In 356 oxide cells both constants were a median 2% above those of a method in VASP, whose static constant erred by about 25% against measured oxides. That one was 1.6 to 1.8 times too high for five of nine films with much La or Zr, and only 0.4 to 0.6 of the four highest measured constants, those of Nb₂O₅, SrTa₂O₆, LaLuO₃ and a bismuth borate.", "electronic_dielectric_constant": 4.23, "static_dielectric_constant": 17.4, "mean_born_charges_e": {"Hf": 5.2, "Nb": 5.77, "O": -2.41}}, "run_times": ["r²SCAN+rVV10 relaxation, perturbation theory with a field and Allen–Feldman sums in our DFT code (102 atoms): 848 s on 16 vCPUs (AMD EPYC)."]}